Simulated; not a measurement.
{"formula": "FrCuCrTe3", "space_group": "P2_1/m", "property": "electric field gradients and quadrupole couplings", "method": {"name": "r²SCAN+rVV10", "program": "dft", "known_error": "In our tests on 74 crystals, none a known magnet or with a U, 83 quadrupole couplings lay typically 10% from the measured ones, but small ones can be far off, and in four salts with nearly degenerate d orbitals Fe's Mössbauer splittings were mostly 1.6 to 3 times too large."}, "notes": ["The gradients are for atoms at rest. Vzz is the tensor's principal value of largest size. A coupling is the size of eQVzz/h, for the isotope's tabulated quadrupole moment Q (Stone, IAEA, INDC(NDS)-0833, 2021). A site's number counts its element's sites in the structure's order.", "Spin–orbit coupling is left out, which can move the gradients at and beside Te. In our tests it moved some heavy elements' by next to nothing, and Bi's in Bi₂Se₃ by over half.", "We haven't compared a gradient at Fr with measurement, so the known error doesn't cover it.", "The gradients are those of the magnetic state, whose order, uneven filling of the orbitals or slight distortion can give a site a gradient or an asymmetry that the structure's symmetry forbids. Where it makes a site's atoms differ, the largest is given. An NQR line leaves out the hyperfine field of that order, which would split it.", "The remaining notes are on the crystal's structure and ground state.", "Nearly all the compounds of Fr from which the hull is built are copies of like elements' compounds, so a missing competing phase is likelier than usual.", "r²SCAN+rVV10 can give a metal moments that are too large, or that the real one lacks, and can choose the wrong order."], "caution": "Some of these results are doubtful; see the notes after them.", "structure": {"cell": {"a": 9.877, "b": 4.022, "c": 10.599, "beta": 116.56}, "sites": [["Fr", "2e", 0.0239, 0.25, 0.2586], ["Cu", "2e", 0.5168, 0.25, 0.5901], ["Cr", "2e", 0.4752, 0.25, 0.1518], ["Te", "2e", 0.3433, 0.25, 0.8641], ["Te", "2e", 0.6617, 0.25, 0.4381], ["Te", "2e", 0.7157, 0.25, 0.8521]], "relaxed_in": "r²SCAN+rVV10", "starting_structure": "a guess, made by putting other elements into another crystal's structure, with its cell estimated from like compounds, by learned potentials and a fit to DFT's volumes"}, "values": {"sites": {"Fr": {"Vzz_1e21_V_per_m2": -19.2, "asymmetry": 0.67}, "Cu": {"Vzz_1e21_V_per_m2": -2.36, "asymmetry": 0.91, "Vzz_axis": "towards a neighbouring Te", "isotope": "63Cu", "quadrupole_coupling_size_MHz": 12.6, "highest_NQR_line_MHz": 7.09}, "Cr": {"Vzz_1e21_V_per_m2": 0.86, "asymmetry": 0.43, "isotope": "53Cr", "quadrupole_coupling_size_MHz": 3.13, "highest_NQR_line_MHz": 1.61}, "Te1": {"Vzz_1e21_V_per_m2": -16.8, "asymmetry": 0.37}, "Te2": {"Vzz_1e21_V_per_m2": -20.0, "asymmetry": 0.05}, "Te3": {"Vzz_1e21_V_per_m2": -8.64, "asymmetry": 0.32}}}, "ground_state": {"method": "r²SCAN+rVV10", "program": "dft", "energy_above_hull_meV_per_atom": 9, "magnetic_order": "ferromagnetic", "kind_of_order_is_decided_in_this_method": false}, "notes_on_the_results": {"notes": ["By Löwdin's projections, Cu's d orbitals hold 9.76 electrons, and dxy + dx²−y² − (dxz + dyz)/2 − dz² is −0.04, with z along the axis of Vzz. These counts move charge from anions to cations, so they compare only between sites with like neighbours, and to about 0.03 electron. A positive imbalance makes Vzz more positive, but uneven p orbitals, which aren't counted, often outweigh it.", "At Fr, Cr, Te1, Te2 and Te3, a coarser mesh of k-points may change the gradient by up to a quarter, or by 0.04 × 10²¹ V/m² where it is small.", "Where the asymmetry is near 1, Vzz's sign and axis say little.", "The remaining notes are on the crystal's structure and ground state.", "The magnetic order is undecided, since the lowest states are too close to rank with confidence."]}, "run_times": {"this_property": ["r²SCAN+rVV10 single point with electric field gradients, 2 runs (12 atoms, spin-polarised): 79 s (240 k-points) and 3.0 min (480 k-points) on 16 vCPUs (Intel Xeon).", "r²SCAN+rVV10 single point (12 atoms, 240 k-points, spin-polarised): 2.0 min on 16 vCPUs (Intel Xeon).", "Together these used 1.7 vCPU-hours."]}}